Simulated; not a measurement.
{"formula": "La4Pt3Ag", "space_group": "Pmm2", "property": "plasma frequency and Fermi velocity", "method": {"name": "r²SCAN", "program": "The DFT code and BoltzTraP2 26.3.1", "known_error": "In our tests on 28 metals, its plasma frequencies missed the measured ones by 13% in the median and were mostly too high, most of all in the magnets Fe and FeSn, at 1.7 and 2.6 times the measured."}, "notes": ["BoltzTraP2 interpolated the bands from 441 irreducible k-points. The sums over the Fermi surface are at 300 K, without spin–orbit coupling. The plasma frequency is Drude's, unscreened. All electrons are taken to have one mean free path λ, which isn't calculated. Correlations that make electrons heavier are left out."], "structure": {"cell": {"a": 4.013, "b": 4.664, "c": 11.149}, "sites": [["La", "1a", 0, 0, 0], ["La", "1b", 0, 0.5, 0.2816], ["La", "1c", 0.5, 0, 0.5008], ["La", "1d", 0.5, 0.5, 0.7612], ["Pt", "1a", 0, 0, 0.7297], ["Pt", "1b", 0, 0.5, 0.5449], ["Pt", "1c", 0.5, 0, 0.2233], ["Ag", "1d", 0.5, 0.5, 0.0564]], "relaxed_in": "r²SCAN", "starting_structure": "a calculated one from the Alexandria database"}, "values": {"plasma_frequency_eV": 4.47, "rms_fermi_velocity_1e5_m_per_s": 5.06, "resistivity_times_mean_free_path_1e-16_ohm_m2": 13.1, "lowest_plasma_frequency_eV": 3.56, "highest_plasma_frequency_eV": 5.3, "resistivity_times_mean_free_path_along_best_axis_1e-16_ohm_m2": 9.41, "resistivity_times_mean_free_path_along_worst_axis_1e-16_ohm_m2": 20.3}, "ground_state": {"method": "r²SCAN", "program": "dft", "energy_above_hull_meV_per_atom": 16, "magnetic_order": "none"}, "notes_on_the_results": {"notes": ["The plasma frequency is 5.30 eV along b, 4.37 along a and 3.56 along c, with a root mean square of 4.47. On their own k-mesh, these sums have 0.78 states per eV and atom at the Fermi level.", "The resistivity times λ is 9.41 × 10⁻¹⁶ Ω m² along b, 13.5 along a and 20.3 along c, with a harmonic mean of 13.1."]}, "run_times": {"this_property": ["r²SCAN single point with band energies (8 atoms, 210 k-points, bands at 72 k-points): 54 s on 4 vCPUs (AMD EPYC).", "r²SCAN single point with band energies, 4 runs (8 atoms, 210 k-points): from 24 s (bands at 177 k-points) to 46 s (bands at 441 k-points) on 16 vCPUs (AMD EPYC), summing to 2.3 min.", "BoltzTraP2, band interpolation and Boltzmann transport, 3 runs (8 atoms, 8 bands): from 6 s (72 irreducible k-points) to 7 s (441 irreducible k-points) on 4 vCPUs (AMD EPYC), summing to 19 s.", "Together these used 42 vCPU-minutes."]}}